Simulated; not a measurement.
{"formula": "Ca2YWO6", "space_group": "C2/m", "property": "Bader charges", "method": {"name": "r²SCAN+U (U = 3 eV on W), with Bader's analysis of the density", "program": "our DFT code", "known_error": "In our tests on over 100 crystals, our DFT code's and VASP's mean charges of an element differed by 0.01 e in the median, and by about 0.3 e at most, in perchlorates, where our DFT code's match a calculation with all the electrons."}, "notes": ["A Bader charge is not an oxidation state: in a salt it's usually smaller, and in an alloy it also counts how the atoms share the space.", "Our own script averages the atoms' charges, and gives any maximum of the density on a bond between two like atoms of a non-metal or metalloid to those atoms.", "The values leave out spin–orbit coupling.", "The remaining notes are on the crystal's structure and ground state.", "The gap in r²SCAN+U may be too narrow, but a U on Mo or W can also open a gap in a crystal that is really a metal.", "The magnetic orders were compared without spin–orbit coupling, which is strong on W, and can change which is lowest.", "r²SCAN+U can choose the wrong magnetic order, or give one to a crystal that really has none.", "A U can give moments to a compound with one d electron that really has none, as it does the metal SrVO₃, and VO₂, whose ions really pair."], "caution": "The crystal's structure or ground state is in some doubt; see the notes after the results.", "structure": {"cell": {"a": 9.744, "b": 5.799, "c": 5.704, "beta": 124.89}, "sites": [["Ca", "4i", 0.2479, 0, 0.7145], ["Y", "2a", 0, 0, 0], ["W", "2d", 0, 0.5, 0.5], ["O", "4i", 0.2755, 0, 0.1556], ["O", "8j", 0.0689, 0.2596, 0.3327]], "relaxed_in": "r²SCAN+U (U = 3 eV on W)", "starting_structure": "a calculated one from the Alexandria database"}, "values": {"mean_charges_e": {"Ca": 1.6, "Y": 2.21, "W": 2.88, "O": -1.38}, "mean_basin_volumes_Å3": {"Ca": 12.4, "Y": 12.1, "W": 9.6, "O": 14.3}}, "ground_state": {"method": "r²SCAN+U", "program": "our DFT code", "energy_above_hull_meV_per_atom": 83, "magnetic_order": "antiferromagnetic"}, "notes_on_the_results": {"notes": ["The remaining notes are on the crystal's structure and ground state.", "The lowest calculated mixture of competing phases rests on the fitted energy of W, with which that metal's compounds are usually off by 0.1 eV for each of its atoms, and seldom by over 0.3. Alloys and other metal-rich compounds of W are left out in r²SCAN+U, and one of them might lower the mixture."]}, "run_times": {"this_property": ["Our DFT code, r²SCAN+U single point with Bader charges (20 atoms, 192 k-points, spin-polarised): 50 s on 16 vCPUs (AMD EPYC)."]}}